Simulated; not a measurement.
{"formula": "SrLaGaO4", "space_group": "I4mm", "property": "point defect", "of": {"defect": "Ga on La's site"}, "method": {"name": "HSE06 supercell at one k-point, with the atoms held where r²SCAN left them after a search in PBEsol, and corrected for its size", "program": "VASP 6.6.1, with our DFT code for the band gap and the permittivities, and pydefect 0.10.1 for the correction", "known_error": "This sort of defect wasn't checked systematically, but donors' levels deeper than 0.1 eV were 0.3 eV from measured ones on average, and anion vacancies' 0.5 eV; it binds localised holes less deeply than our study in r²SCAN, by up to 2 eV in the widest gaps."}, "notes": ["Charges from +2 to −2 were calculated, in a supercell of 63 atoms whose images lie 10.3 Å apart. There, at one mean-value k-point, away from Γ, VASP relaxed 17 defect structures with PBEsol, and then, with r²SCAN, the best at each charge that the defect held. A relaxation stops, often at its first step in the second functional, once it is predicted to gain under 4 meV more in the first or 8 meV in the second, and that gain is counted. One that runs out of steps may have up to 50 meV left. The size correction (after Kumagai and Oba) uses a static permittivity of 21 to 29 by axis.", "An electron that might trap itself beside it wasn't sought.", "The remaining notes are on the crystal's structure and ground state.", "The gap in r²SCAN is typically 20 to 30% too narrow, by our tests."], "caution": "Some of these results are doubtful; see the notes after them.", "values": {"stable_charges": null, "transition_levels": null}, "structure": {"cell": {"a": 3.849, "c": 12.575}, "sites": [["Sr", "2a", 0, 0, 0], ["La", "2a", 0, 0, 0.2836], ["Ga", "2a", 0, 0, 0.6353], ["O", "2a", 0, 0, 0.4739], ["O", "2a", 0, 0, 0.8068], ["O", "4b", 0, 0.5, 0.147]], "relaxed_in": "r²SCAN", "starting_structure": "a calculated one from the Materials Project"}, "ground_state": {"method": "r²SCAN", "program": "our DFT code", "energy_above_hull_meV_per_atom": 0, "magnetic_order": "none"}, "notes_on_the_results": {"notes": ["VASP then ran HSE06 on four of the defect's structures and on the perfect cell, with the atoms held. Those are the states that were stable in r²SCAN or might become so, and the hybrid hasn't tested any other charge. The valence-band top is the perfect cell's highest level, moved by r²SCAN's step from its k-point to the true top, and the gap of 4.8 eV is HSE06's by our DFT code.", "Its levels in HSE06 aren't settled, since the study in r²SCAN, with self-interaction taken out, traps a hole on it, and the hybrid binds it less than that study does, and by under 0.6 eV if at all, on a structure from that study.", "Counting from the valence-band top, the study from r²SCAN's energies, in the same gap, has (+1/0) at 0.87 eV; (0/−2) at 3.67 eV. That study's energy at a charge of +1 isn't plain r²SCAN's, whose self-interaction tends to spread a carrier. The trapped hole's energy is taken from its orbital, as calculated in the same structure without that carrier.", "These further numbers aren't settled. By HSE06's own states, at +1, 0, −1 and −2, (+1/0) lies 0.48 eV above the valence-band top, and (0/−2) lies 1.09 eV below the conduction-band bottom."]}, "run_times": {"this_property": ["Our DFT code, r²SCAN single point (7 atoms, 100 k-points): 5 s on 4 vCPUs (Intel Xeon).", "Our DFT code, HSE06 single point with band energies (7 atoms, 75 k-points, bands at 4 k-points): 23 s on 16 vCPUs (Intel Xeon).", "Our DFT code, r²SCAN single point with band energies (7 atoms, 243 k-points, bands at 4 k-points): 5 s on 4 vCPUs (Intel Xeon).", "Our DFT code, r²SCAN DFPT Γ-point phonons, permittivity and Born charges with their ground state (7 atoms, 100 k-points, further k-points of its own for the field's response): 29 s on 4 vCPUs (AMD EPYC).", "pydefect, finite-size charge corrections, 25 runs: 2 to 4 s each on 4 vCPUs, summing to 64 s.", "Its runs, timed or not, include those on the perfect crystal, and the semilocal search for the defect's structures."]}}